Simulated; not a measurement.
{"formula": "Y2ZrS5", "space_group": "Pnma", "property": "electric field gradients and quadrupole couplings", "method": {"name": "r²SCAN", "program": "dft", "known_error": "In our tests on 74 crystals, 83 quadrupole couplings of various elements lay typically 10% from the measured ones, and within 25% four times in five, though small ones can be far off."}, "notes": ["The gradients are for atoms at rest. Vzz is the tensor's principal value of largest size. A coupling is the size of eQVzz/h, for the isotope's tabulated quadrupole moment Q (Stone, IAEA, INDC(NDS)-0833, 2021). A site's number counts its element's sites in the structure's order.", "The remaining notes are on the crystal's structure and ground state.", "The gap in r²SCAN is typically 20 to 30% too narrow, by our tests."], "caution": "Some of these results are doubtful; see the notes after them.", "structure": {"cell": {"a": 11.599, "b": 7.752, "c": 7.267}, "sites": [["Y", "8d", 0.1791, 0.0026, 0.0201], ["Zr", "4c", 0.494, 0.25, 0.0774], ["S", "4c", 0.208, 0.25, 0.3084], ["S", "4c", 0.3186, 0.25, 0.8305], ["S", "4c", 0.497, 0.25, 0.4487], ["S", "8d", 0.0949, 0.0366, 0.6597]], "relaxed_in": "r²SCAN", "starting_structure": "a calculated one from the Materials Project"}, "values": {"sites": {"Y": {"Vzz_1e21_V_per_m2": 3.58, "asymmetry": 0.8}, "Zr": {"Vzz_1e21_V_per_m2": 4.31, "asymmetry": 0.97, "isotope": "91Zr", "quadrupole_coupling_size_MHz": 18.3, "highest_NQR_line_MHz": 4.88}, "S1": {"Vzz_1e21_V_per_m2": 1.93, "asymmetry": 0.35, "Vzz_axis": "along b", "isotope": "33S", "quadrupole_coupling_size_MHz": 3.24, "highest_NQR_line_MHz": 1.65}, "S2": {"Vzz_1e21_V_per_m2": 1.2, "asymmetry": 1.0, "isotope": "33S", "quadrupole_coupling_size_MHz": 2.02, "highest_NQR_line_MHz": 1.17}, "S3": {"Vzz_1e21_V_per_m2": -0.78, "asymmetry": 0.77, "Vzz_axis": "at 30° to its shortest bond (to Zr)", "isotope": "33S", "quadrupole_coupling_size_MHz": 1.3, "highest_NQR_line_MHz": 0.712}, "S4": {"Vzz_1e21_V_per_m2": 2.4, "asymmetry": 0.5, "Vzz_axis": "at 90° to its shortest bond (to Zr)", "isotope": "33S", "quadrupole_coupling_size_MHz": 4.03, "highest_NQR_line_MHz": 2.09}}}, "ground_state": {"method": "r²SCAN", "program": "dft", "energy_above_hull_meV_per_atom": 0, "magnetic_order": "none"}, "notes_on_the_results": {"notes": ["By Löwdin's projections, S1's p orbital along the axis of Vzz holds 1.58 electrons, and the two across it 1.59 each on average; S2's p orbital along the axis of Vzz holds 1.59 electrons, and the two across it 1.61 each on average; S4's p orbital along the axis of Vzz holds 1.55 electrons, and the two across it 1.58 each on average. These counts move charge from anions to cations, so they compare only between sites with like neighbours, and to about 0.03 electron. In our tests an imbalance of under 0.2 electron followed the gradient poorly.", "Where the asymmetry is near 1, Vzz's sign and axis say little."]}, "run_times": {"this_property": ["r²SCAN single point with electric field gradients (32 atoms, 72 k-points): 12 s on 16 vCPUs (AMD EPYC).", "r²SCAN single point (32 atoms, 72 k-points): 20 s on 16 vCPUs (AMD EPYC).", "Together these used 8.5 vCPU-minutes."]}}